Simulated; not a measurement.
{"title": "Selective deposition: binding and first reactions of Ru(cymene)(chd) [(1,3-cyclohexadiene)(p-cymene)ruthenium] on bare Cu(111)", "notation": "A star marks what is bound to the surface. cymene is p-cymene and chd is 1,3-cyclohexadiene.", "series": [{"series": "Selective deposition: Ru(cymene)(chd) [(1,3-cyclohexadiene)(p-cymene)ruthenium] on each surface", "what_changes": "the surface"}, {"series": "Selective deposition: each precursor on bare Cu(111)", "what_changes": "the precursor"}], "method": {"slab": "The slab was cut from the bulk crystal, with 4 atomic layers. The lowest 2 are held at the bulk's places. Its pattern was then repeated in a wider cell. For this record DFT relaxed all but the 54 held atoms of the slab's 108 (Cu₁₀₈), in a periodic cell of 13.08 by 13.08 Å at 120° (1.48 nm²) that is 30 Å high.", "dft": "Plane-wave PAW DFT, with a cutoff of 510 eV (around which the plane waves fade out), a 3×3 mesh of k-points shifted from Γ by 0.5 and 0.5 of a step, Gaussian smearing of 0.2 eV and a dipole correction. Each gas is one molecule in a box, at the same cutoff. Structures were converged on r²SCAN+rVV10's own forces, to 0.03 eV/Å unless a doubt says otherwise, by our optimiser, in which a learned potential only chooses the next point. Each energy is then a single point with a search for lower electronic states, magnetic ones included. The values in optB88-vdW, rev-vdW-DF2 and RPBE are such single points on r²SCAN+rVV10's structures, and not those methods' own minima or saddles. RPBE has no dispersion term, so can put a state that dispersion binds, as it does a large adsorbed molecule, far too high.", "search_for_poses": "Poses of the whole molecule were proposed by the learned potential PET-MAD-S 1.6.0 and another learned potential, from 240 starts and by brief heating. DFT relaxed 7 of the lowest. The bound state is the lowest that stayed whole, of those and of the reactions' own starts, and a lower one may exist.", "search_for_reactions": "The sorts of reaction were chosen by rule, from the molecule's groups and the face's sites. Each was searched with the potential PET-MAD (PET-MAD-S 1.6, learned from r²SCAN without spin), with D3(BJ) added, from many docked starts at a few sites of each kind and from the lowest poses, by climbing from half-made bonds and by driving them. DFT followed the likeliest paths of the likeliest sorts, going by their tops and by how firmly their products are held. A product is its own path's, and a lower one may lie at another site. A saddle has a negative curvature in DFT, and was followed down on both sides. No barrier was searched for between the gas, the bound state and a path's own start. A lower path, or another reaction altogether, may exist.", "warnings": "The optimiser's points go through the program's interface for dynamics, which can warn of a trajectory's energy whenever the search jumps to an unrelated structure. A real change of electronic state at a given structure shows against its single point, and is then listed as a doubt.", "states": "All of these are r²SCAN+rVV10's, unless a key names another method. An atom's number is its place in the cell, and a bonded neighbour is any atom within about 1.3 times the sum of the covalent radii, which at a saddle can be a mere contact. Energies count from the surface before the step, with any arriving gas far away. An imaginary wavenumber is from DFT's curvature along a direction that the optimiser's model gave, so its size is a lower limit. Atoms' moments are Hirshfeld's. Where a molecule has no bound empty level, its LUMO is a state of its box. A d band's centre is taken from 10 eV below the Fermi level to 5 eV above. The dipole is the whole cell's, and is positive where its positive end is on top. Lists of vibrations hold the other atoms still, and so can give a smaller imaginary one. Positions are those of the molecule and the atoms that hold it, with the vacuum along +z."}, "known_errors": ["This method's transition states missed our check against measurements: r²SCAN+rVV10 put 18 of 19, mostly of small molecules on silicon and metals, lower against the gas than experiments do, and was off by 0.38 eV on average (76% of their mean size, or 3.7 decades in a rate at 250 °C), and rev-vdW-DF2 by 0.30 eV (59%). A second check judged r²SCAN+rVV10's mean errors by pass marks that we fixed beforehand. Its measurements are mostly of small molecules, and its desorptions mostly of weakly bound ones, near 200 K. The 55 free-energy barriers to desorption from metals were 22% off, mostly too high, which passes, but is no better than guessing one value for all (rev-vdW-DF2 was 30% off, mostly too low, and misses). Without Au and Ag r²SCAN+rVV10's error is 32%, which would miss. The 31 on bare oxides and graphite were 18% off, which passes (rev-vdW-DF2 was 29% off, and misses). The 20 prefactors of desorption were 1.5 decades off, mostly too high, which only just passes, but is no better than guessing one value for all. The 16 free-energy barriers to a first reaction on metals were 26% off, mostly too low, which misses (rev-vdW-DF2 was 26% off, mostly too low, and misses). The 14 free-energy barriers to a layer's decomposition on metals were 51% off, mostly too high, which misses, and is no better than guessing one value for all (rev-vdW-DF2 was 50% off, and misses). The worst was four times too high, in a perfect layer that left its fragments no free site, and 3 more layers gave no value. The 10 chances that a precursor reacts at a collision were 4.2 decades off, too high in 8, which misses, and is no better than guessing one value for all (rev-vdW-DF2 was 4.0 decades off, too high in 8, and misses). About half of those references are our estimates from the dose that saturates a face, whereas the calculation is for its best site. The 12 chances that H₂ or CH₄ reacts at a collision with a metal were 1.6 decades off, too high in 12, which passes (rev-vdW-DF2 was 1.0 decades off, too high in 10, and passes). The 43 full layers' densities were 27% off, which misses. On metals the outcome was right for 42 of 43 molecules that react on heating, and 18 of 27 that leave whole, which misses. Another 5 of its slowest cases hadn't ended. No rate was checked for a precursor of Mo, Ru or Hf, on a native oxide, or for any precursor on a layer.", "In r²SCAN+rVV10, 39 bound states moved by 0.02 eV on average (1% of the binding), and by 0.2 eV at most. The tops of 34 fastest reactions moved by 0.11 eV (11% of the barrier): four were lower by 0.1 to 0.5 eV, and three were higher, the worst by 0.8 and 1.2 eV. Once a slower reaction's top fell by 0.5 eV, which made it the fastest. Both searches share their potentials and their rules for sites, so they can miss the same path.", "Outside the rates, energies are electronic ones, extrapolated to no smearing, with no zero-point, thermal or entropy terms and no spin–orbit coupling. They hold for this slab and coverage, and the slab's size wasn't varied for this case.", "The face is one ideal slab, without steps, defects or impurities other than any that its description names, and it carries one such molecule in each cell.", "These are calculated steps on ideal slabs, and no forecast of whether or where a film grows, even where the methods agree. A rule that we built on such steps called 22 of 50 published cases of selective deposition rightly (44%), where always saying “no selectivity” gets 25."], "doubts": ["Some of these results are doubtful; see the notes after them."], "binding": {"value": {"quantity": "adsorption energy, which is negative where it binds. With its sign turned it's the barrier to desorption, if none lies in the way of adsorption", "eV": {"r²SCAN+rVV10": -1.25, "optB88-vdW": -1.14, "rev-vdW-DF2": -0.93, "RPBE": 0.82}, "agreement": "The slab's 3 methods with dispersion agree on the sign, and span 0.32 eV, or 26% of r²SCAN+rVV10's value. RPBE, without dispersion, has the opposite sign to r²SCAN+rVV10."}, "relaxed_poses_above_the_lowest_in_r²SCAN+rVV10_eV": "0.00, 0.00, 0.00, 0.04, 0.11, 0.11, 0.23. These are the relaxations' own energies, before any search for a lower magnetic state.", "held_by": "no bond or hydrogen bond, going by distances", "shortest_distances_Å": {"its H to the face's Cu": 1.97}, "states": {"the surface alone": {"bonded_neighbours_Å": {"Cu89": "9 Cu at 2.50 to 2.52", "Cu104": "9 Cu at 2.50 to 2.52"}, "bader_charges_e": {"Cu89": -0.03, "Cu104": -0.03}, "work_function_eV": 4.94, "d_band_centres_from_the_fermi_level_eV": {"Cu89": -2.64, "Cu104": -2.64}, "dipole_e_Å": 0.01}, "the free molecule": {"bonded_neighbours_Å": {"Ru109": "10 C at 2.12 to 2.25", "H123": "C111 1.10", "H130": "C117 1.09"}, "bader_charges_e": {"Ru109": 0.67, "H123": -0.02, "H130": 0.0}, "homo_lumo_gap_eV": {"r²SCAN+rVV10": 3.69}}, "the bound molecule": {"bonded_neighbours_Å": {"Cu89": "9 Cu at 2.49 to 2.54", "Cu104": "9 Cu at 2.49 to 2.53", "Ru109": "10 C at 2.13 to 2.25", "H123": "C111 1.12", "H130": "C117 1.10"}, "bader_charges_e": {"Cu89": 0.0, "Cu104": -0.01, "Ru109": 0.69, "H123": -0.05, "H130": 0.0, "sum over the atoms from the gas": 0.03}, "work_function_eV": 4.32, "dipole_e_Å": 0.51}}, "vibrations": {"method": "r²SCAN+rVV10, harmonic, with imaginary wavenumbers written as negative", "moving_atoms": "C16H22Ru", "zero_point_energy_less_the_reactants_eV": -0.05, "wavenumbers_per_cm": [3183, 3180, 3157, 3155, 3152, 3142, 3113, 3103, 3101, 3098, 3093, 3082, 3077, 3058, 3047, 3027, 3011, 3007, 2985, 2969, 2886, 2614, 1528, 1504, 1495, 1491, 1486, 1479, 1476, 1475, 1465, 1463, 1448, 1445, 1433, 1419, 1397, 1389, 1385, 1378, 1351, 1344, 1330, 1299, 1292, 1270, 1258, 1250, 1224, 1201, 1194, 1167, 1151, 1143, 1133, 1120, 1092, 1076, 1051, 1039, 1021, 1018, 1010, 1000, 986, 971, 941, 919, 913, 907, 903, 892, 886, 862, 861, 851, 833, 828, 806, 802, 687, 652, 635, 615, 577, 551, 529, 480, 463, 452, 435, 418, 399, 381, 378, 368, 359, 315, 304, 279, 240, 224, 182, 174, 149, 130, 126, 102, 101, 59, 48, 40, 30, 27, 16, 13, 4]}, "positions_Å": "Cu89 7.28 5.03 12.12; Cu104 0.71 6.29 12.12; Ru109 3.98 5.90 16.87; C110 7.09 3.77 15.73; C111 6.82 5.16 15.16; C112 7.72 6.21 15.80; C113 5.35 5.53 15.16; C114 4.32 4.53 15.17; C115 2.95 4.87 15.16; C116 2.53 6.23 15.26; C117 1.08 6.58 15.39; C118 3.54 7.23 15.15; C119 4.92 6.88 15.12; H120 6.64 2.98 15.12; H121 6.72 3.69 16.75; H122 8.17 3.59 15.73; H123 7.12 5.11 14.08; H124 7.43 6.38 16.84; H125 8.75 5.88 15.77; H126 7.67 7.17 15.26; H127 4.59 3.49 15.23; H128 2.21 4.07 15.22; H129 0.56 5.85 16.01; H130 0.58 6.60 14.41; H131 0.96 7.57 15.84; H132 3.26 8.28 15.20; H133 5.64 7.69 15.14; C134 5.66 5.16 19.32; C135 5.66 6.70 19.32; C136 4.50 7.22 18.50; C137 3.19 6.66 18.70; C138 3.17 5.24 18.73; C139 4.46 4.63 18.57; H140 5.65 4.78 20.35; H141 6.57 4.77 18.86; H142 5.61 7.09 20.34; H143 6.60 7.08 18.90; H144 4.53 8.29 18.28; H145 2.28 7.24 18.70; H146 2.24 4.68 18.77; H147 4.46 3.55 18.40"}, "reactions": [{"sort": "scission of one of its C–H bonds", "equation": "Ru(cymene)(chd) → C₁₆H₂₁Ru* + H*, by C–H scission", "reacting_bonds": {"where_the_path's_search_began": "at a C bonded to two C, one H and one Ru, over one Cu atom", "bonds_to_break": ["C138–H146"], "pairs_that_the_search_drew_together": ["H146–Cu86", "C138–Cu86"]}, "outcome": "Two saddles were found on the path. The product has a lower form, which a learned potential found and DFT relaxed, and the way to it wasn't calculated. The reaction energy is that form's.", "values": [{"quantity": "barrier, from the bound molecule to the highest saddle", "eV": {"r²SCAN+rVV10": 0.98, "optB88-vdW": 1.28, "rev-vdW-DF2": 1.25, "RPBE": 2.2}, "agreement": "The slab's 3 methods with dispersion span 0.30 eV, or 31% of r²SCAN+rVV10's value."}, {"quantity": "energy of the highest saddle, from the reactants apart", "eV": {"r²SCAN+rVV10": -0.27, "optB88-vdW": 0.14, "rev-vdW-DF2": 0.32, "RPBE": 3.02}, "agreement": "The slab's 3 methods with dispersion disagree on the sign, and span 0.59 eV, or 219% of r²SCAN+rVV10's value. RPBE, without dispersion, has the opposite sign to r²SCAN+rVV10."}, {"quantity": "reaction energy with all the products on the surface, from the reactants apart", "eV": {"r²SCAN+rVV10": -1.39, "optB88-vdW": -0.94, "rev-vdW-DF2": -0.81, "RPBE": 1.45}, "agreement": "The slab's 3 methods with dispersion agree on the sign, and span 0.58 eV, or 42% of r²SCAN+rVV10's value. RPBE, without dispersion, has the opposite sign to r²SCAN+rVV10."}], "notes": ["Where two minima follow each other on the path, the saddle between them wasn't located. They can differ in conformation or in bonding."], "states": [{"state": "the path's start", "is": "a minimum", "energy_eV": -1.14, "lengths_Å": {"C138–H146": 1.1, "H146–Cu86": 2.14, "C138–Cu86": 3.07}, "bonded_neighbours_Å": {"Cu86": "9 Cu at 2.49 to 2.54", "C138": "H146 1.10, C137 1.42, C139 1.43, Ru109 2.12", "H146": "C138 1.10"}, "bader_charges_e": {"Cu86": 0.01, "C138": -0.15, "H146": 0.0, "sum over the atoms from the gas": 0.03}, "work_function_eV": 4.1, "dipole_e_Å": 0.7}, {"state": "saddle 1", "is": "a saddle", "energy_eV": -0.57, "lengths_Å": {"C138–H146": 1.1, "H146–Cu86": 2.19, "C138–Cu86": 2.71}, "imaginary_wavenumber_per_cm": 48, "bonded_neighbours_Å": {"Cu86": "9 Cu at 2.48 to 2.60", "C138": "H146 1.10, C137 1.42, C139 1.43, Ru109 2.16", "H146": "C138 1.10"}, "bader_charges_e": {"Cu86": 0.03, "C138": -0.16, "H146": 0.02, "sum over the atoms from the gas": 0.16}, "work_function_eV": 3.58, "dipole_e_Å": 1.12, "other_bonds_since_the_reactants": "Ru109–C113, Ru109–C118 and Ru109–C119 parted"}, {"state": "intermediate 1", "is": "a minimum", "energy_eV": -1.09, "lengths_Å": {"C138–H146": 1.1, "H146–Cu86": 3.31, "C138–Cu86": 3.32}, "other_bonds_since_the_reactants": "Cu86–Ru109, Cu90–Ru109 and Cu91–Ru109 formed, and Ru109–C113, Ru109–C116, Ru109–C118 and Ru109–C119 parted"}, {"state": "intermediate 2", "is": "a minimum", "energy_eV": -1.09, "lengths_Å": {"C138–H146": 1.1, "H146–Cu86": 2.19, "C138–Cu86": 2.55}, "other_bonds_since_the_reactants": "Cu86–Ru109, Cu90–Ru109 and Cu103–Ru109 formed, and Ru109–C113, Ru109–C116, Ru109–C118 and Ru109–C119 parted"}, {"state": "saddle 2", "is": "a saddle", "energy_eV": -0.27, "lengths_Å": {"C138–H146": 1.81, "H146–Cu86": 1.68, "C138–Cu86": 1.98}, "imaginary_wavenumber_per_cm": 532, "bonded_neighbours_Å": {"Cu86": "H146 1.68, C138 1.98, 9 Cu at 2.52 to 2.64, Ru109 2.89", "C138": "C139 1.42, C137 1.44, Cu86 1.98, Ru109 2.05", "H146": "Cu86 1.68, Cu87 1.78, Cu84 1.85"}, "bader_charges_e": {"Cu86": 0.22, "C138": -0.3, "H146": -0.15, "sum over the atoms from the gas": -0.22}, "work_function_eV": 3.67, "dipole_e_Å": 1.05, "other_bonds_since_the_reactants": "Cu84–H146, Cu86–Ru109, Cu87–H146, Cu90–Ru109 and Cu103–Ru109 formed, and Ru109–C113, Ru109–C116, Ru109–C118 and Ru109–C119 parted"}, {"state": "the path's end", "is": "a minimum", "energy_eV": -0.91, "lengths_Å": {"C138–H146": 3.03, "H146–Cu86": 1.75, "C138–Cu86": 2.09}, "bonded_neighbours_Å": {"Cu86": "H146 1.75, C138 2.09, 9 Cu at 2.46 to 2.68", "C138": "C137 1.45, C139 1.45, Cu103 2.09, Cu86 2.09, Ru109 2.15", "H146": "Cu87 1.70, Cu84 1.72, Cu86 1.75"}, "bader_charges_e": {"Cu86": 0.24, "C138": -0.38, "H146": -0.3, "sum over the atoms from the gas": -0.58}, "work_function_eV": 3.79, "dipole_e_Å": 0.95, "other_bonds_since_the_reactants": "Cu84–H146, Cu87–H146, Cu102–Ru109, Cu103–Ru109, Cu103–C138 and Cu106–Ru109 formed, and Ru109–C113, Ru109–C116, Ru109–C118 and Ru109–C119 parted"}, {"state": "the settled product", "bonded_neighbours_Å": {"Cu86": "H146 1.77, C138 2.11, 9 Cu at 2.52 to 2.60", "C138": "C137 1.45, C139 1.45, Cu103 2.00, Cu86 2.11, Ru109 2.17", "H146": "Cu87 1.68, Cu84 1.72, Cu86 1.77"}, "bader_charges_e": {"Cu86": 0.23, "C138": -0.42, "H146": -0.31}, "work_function_eV": 3.57, "dipole_e_Å": 1.13}], "vibrations_at_its_top": {"method": "r²SCAN+rVV10, harmonic, with imaginary wavenumbers written as negative", "moving_atoms": "C16H22Ru", "zero_point_energy_less_the_reactants_eV": -0.28, "wavenumbers_per_cm": [3204, 3194, 3102, 3098, 3095, 3089, 3085, 3082, 3064, 3062, 3061, 3048, 3047, 3041, 3021, 3009, 3004, 2994, 2990, 2982, 2700, 1572, 1540, 1496, 1494, 1489, 1488, 1477, 1473, 1467, 1465, 1452, 1437, 1409, 1402, 1392, 1390, 1388, 1377, 1367, 1334, 1320, 1295, 1287, 1264, 1260, 1241, 1224, 1209, 1179, 1174, 1146, 1141, 1130, 1114, 1095, 1093, 1054, 1049, 1024, 1022, 1012, 990, 981, 967, 918, 912, 903, 899, 895, 888, 854, 849, 825, 813, 808, 778, 774, 711, 673, 669, 634, 620, 576, 570, 550, 504, 476, 449, 433, 407, 373, 352, 327, 297, 295, 285, 270, 252, 220, 214, 202, 174, 149, 143, 135, 114, 104, 96, 82, 71, 49, 43, 41, 34, 31, -533]}, "positions_Å": {"saddle 2": "Cu84 0.74 3.78 12.16; Cu86 0.70 1.22 12.31; Cu87 2.91 2.52 12.15; Ru109 -0.37 -0.53 14.35; C110 -2.07 -5.68 15.95; C111 -1.28 -4.63 15.17; C112 0.18 -4.59 15.61; C113 -1.97 -3.29 15.15; C114 -1.40 -2.15 15.77; C115 -2.09 -0.92 15.81; C116 -3.40 -0.81 15.25; C117 -4.16 0.46 15.41; C118 -3.97 -1.95 14.70; C119 -3.27 -3.17 14.65; H120 -2.13 -5.41 17.01; H121 -1.57 -6.65 15.87; H122 -3.08 -5.79 15.57; H123 -1.27 -4.98 14.11; H124 0.27 -4.37 16.68; H125 0.65 -5.55 15.42; H126 0.74 -3.83 15.06; H127 -0.56 -2.31 16.43; H128 -1.84 -0.18 16.55; H129 -5.17 0.38 15.01; H130 -3.66 1.29 14.89; H131 -4.23 0.74 16.47; H132 -5.03 -1.94 14.44; H133 -3.81 -4.07 14.35; C134 -0.26 1.68 16.55; C135 0.47 0.47 17.15; C136 1.05 -0.40 16.06; C137 1.58 0.18 14.89; C138 0.75 1.18 14.29; C139 -0.40 1.53 15.05; H140 0.29 2.61 16.75; H141 -1.24 1.82 17.01; H142 1.28 0.79 17.82; H143 -0.20 -0.12 17.78; H144 1.51 -1.33 16.39; H145 2.47 -0.20 14.39; H146 1.46 2.43 13.19; H147 -1.15 2.17 14.58", "the settled product": "Cu84 0.75 3.80 12.16; Cu86 0.71 1.24 12.26; Cu87 2.91 2.51 12.17; Cu103 -1.47 -0.02 12.33; Ru109 -1.86 -0.08 15.40; C110 -3.85 -4.39 15.95; C111 -2.72 -3.48 15.46; C112 -1.36 -4.00 15.87; C113 -2.98 -2.05 15.87; C114 -2.42 -1.45 17.02; C115 -2.76 -0.12 17.40; C116 -3.59 0.69 16.59; C117 -3.91 2.10 16.95; C118 -4.11 0.10 15.41; C119 -3.83 -1.24 15.08; H120 -4.82 -4.04 15.60; H121 -3.87 -4.43 17.05; H122 -3.70 -5.40 15.57; H123 -2.76 -3.49 14.36; H124 -1.28 -4.14 16.95; H125 -1.18 -4.98 15.41; H126 -0.56 -3.33 15.54; H127 -1.72 -2.01 17.63; H128 -2.31 0.31 18.29; H129 -3.14 2.54 17.59; H130 -4.86 2.15 17.48; H131 -4.01 2.71 16.05; H132 -4.73 0.70 14.74; H133 -4.30 -1.68 14.20; C134 -0.25 2.54 15.73; C135 0.44 1.52 16.64; C136 0.18 0.12 16.16; C137 0.18 -0.20 14.78; C138 -0.51 0.73 13.91; C139 -1.09 1.80 14.71; H140 0.48 3.17 15.21; H141 -0.89 3.21 16.30; H142 1.53 1.69 16.67; H143 0.09 1.62 17.67; H144 0.50 -0.68 16.83; H145 0.58 -1.14 14.40; H146 1.51 2.58 13.09; H147 -1.85 2.43 14.22"}}, {"sort": "scission of its Ru–cymene bond", "equation": "Ru(cymene)(chd) → Ru(chd)* + cymene*", "reacting_bonds": {"where_the_path's_search_began": "with the molecule's Ru brought to a Cu atom bonded to nine Cu, and its C to a Cu atom bonded to nine Cu", "bonds_to_break": ["Ru109–C113", "Ru109–C114", "Ru109–C115", "Ru109–C116", "Ru109–C118", "Ru109–C119"], "pairs_that_the_search_drew_together": ["Ru109–Cu82", "C119–Cu83"]}, "outcome": "One saddle was found on the path. DFT relaxed another start to a lower form of the product than the path's end, and that gives the reaction energy. No way to it was joined.", "doubts": ["Some of these results are doubtful; see the notes after them."], "values": [{"quantity": "barrier, from the bound molecule to the highest saddle", "eV": {"r²SCAN+rVV10": 0.7, "optB88-vdW": 0.7, "rev-vdW-DF2": 0.79, "RPBE": 1.15}, "agreement": "The slab's 3 methods with dispersion span 0.09 eV, or 13% of r²SCAN+rVV10's value."}, {"quantity": "energy of the highest saddle, from the reactants apart", "eV": {"r²SCAN+rVV10": -0.55, "optB88-vdW": -0.44, "rev-vdW-DF2": -0.15, "RPBE": 1.97}, "agreement": "The slab's 3 methods with dispersion agree on the sign, and span 0.40 eV, or 73% of r²SCAN+rVV10's value. RPBE, without dispersion, has the opposite sign to r²SCAN+rVV10."}, {"quantity": "reaction energy with all the products on the surface, from the reactants apart", "eV": {"r²SCAN+rVV10": -1.54, "optB88-vdW": -1.42, "rev-vdW-DF2": -1.02, "RPBE": 1.23}, "agreement": "The slab's 3 methods with dispersion agree on the sign, and span 0.52 eV, or 34% of r²SCAN+rVV10's value. RPBE, without dispersion, has the opposite sign to r²SCAN+rVV10."}], "notes": ["Where two minima follow each other on the path, the saddle between them wasn't located. They can differ in conformation or in bonding."], "states": [{"state": "the saddle", "is": "a saddle", "energy_eV": -0.55, "lengths_Å": {"Ru109–C113": 2.8, "Ru109–C114": 2.29, "Ru109–C115": 2.16, "Ru109–C116": 2.45, "Ru109–C118": 2.93, "Ru109–C119": 3.12, "Ru109–Cu82": 2.91, "C119–Cu83": 2.67}, "imaginary_wavenumber_per_cm": 50, "bonded_neighbours_Å": {"Cu82": "9 Cu at 2.51 to 2.60, Ru109 2.91", "Cu83": "9 Cu at 2.50 to 2.56", "Ru109": "C139 2.12, C136 2.12, C115 2.16, C138 2.16, C137 2.16, C114 2.29, C116 2.45, Cu82 2.91", "C113": "C119 1.40, C114 1.41, C111 1.51", "C114": "H127 1.08, C113 1.41, C115 1.42, Ru109 2.29", "C115": "H128 1.08, C114 1.42, C116 1.42, Ru109 2.16", "C116": "C118 1.40, C115 1.42, C117 1.50, Ru109 2.45", "C118": "H132 1.09, C119 1.40, C116 1.40", "C119": "H133 1.09, C118 1.40, C113 1.40"}, "bader_charges_e": {"Cu82": -0.06, "Cu83": 0.04, "Ru109": 0.56, "C113": -0.04, "C114": -0.09, "C115": -0.09, "C116": -0.06, "C118": -0.06, "C119": -0.08, "sum over the atoms from the gas": 0.18}, "work_function_eV": 3.59, "dipole_e_Å": 1.11}, {"state": "the products together on the surface", "bonded_neighbours_Å": {"Cu82": "Ru109 2.40, 9 Cu at 2.41 to 2.65", "Cu83": "9 Cu at 2.47 to 2.55", "Ru109": "C138 2.11, C137 2.12, C139 2.15, C136 2.15, Cu82 2.40, Cu100 2.47, Cu104 2.57", "C113": "C114 1.40, C119 1.40, C111 1.51", "C114": "H127 1.08, C115 1.39, C113 1.40", "C115": "H128 1.09, C116 1.39, C114 1.39", "C116": "C115 1.39, C118 1.40, C117 1.50", "C118": "H132 1.09, C119 1.39, C116 1.40", "C119": "H133 1.09, C118 1.39, C113 1.40"}, "bader_charges_e": {"Cu82": -0.13, "Cu83": 0.03, "Ru109": 0.32, "C113": -0.03, "C114": -0.04, "C115": -0.03, "C116": -0.01, "C118": -0.05, "C119": -0.05}, "moments_muB": {"cell": 0.55, "Cu82": 0.02, "Cu83": 0.0, "Ru109": 0.54, "C113": 0.0, "C114": 0.0, "C115": 0.0, "C116": 0.0, "C118": 0.0, "C119": 0.0}, "work_function_eV": 3.95, "dipole_e_Å": 0.81}], "notes_on_the_results": {"doubts": ["The single point of the products together on the surface has a force of 0.11 eV/Å, where the run that made its structure had 0.02. That run had no spin, and the single point has moments."]}}], "other_sorts_that_were_searched": [{"sort": "scission of its Ru–chd bond", "equation": "Ru(cymene)(chd) → Ru(cymene)* + chd*", "outcome": "Its path starts from a molecule that has already opened or lost a ligand, so it gives no barrier for the whole molecule."}], "rates": {"about": "Rates are by transition-state theory, from each named method's energies on r²SCAN+rVV10's structures, with a value for each temperature. The spread is the range of the methods' logarithms. rev-vdW-DF2 and optB88-vdW are close kin, so their agreement shows little. Gases are ideal, with their translation, rigid rotation, symmetry number and spin. Calculated vibrations are r²SCAN+rVV10's harmonic ones, of the whole molecule and of the surface's light atoms that it engages. A small imaginary one counts as real, and any under 50 cm⁻¹ is raised to that. Estimated vibrations come from a rule of ours, which turns a gas's rigid motions into soft vibrations and is fitted to calculated ones, so their prefactors are only typical ones. On 919 calculated states, most of them outside that fit, it misses the free energy's thermal part by 12% on average (about 13-fold in a rate at 280 °C), and by far more with bulky ligands, so it's shifted to match a like calculated state where there is one. Every site is taken to cover 0.2 nm², to match the calculated one, to ignore its neighbours and to trap each molecule that strikes it while it's empty. Desorption follows from that by detailed balance. “At once” marks a constant over kT/h, about 10¹³ s⁻¹, where this theory fails and no spread is given. A reaction's rate is how fast an unreacted site is converted for good, if that were its only reaction. A product can fall back until its by-product leaves, or until a further step uses it up, which is assumed to take a second. Only the time that a site spends unreacted is counted, so a rate can exceed that step's. An H atom that splits off an arriving molecule on a metal is assumed not to return. The rate includes the wait for a molecule, so it can't exceed the collisions, and methods that all reach that limit may still differ on the barrier. Tunnelling, other conformers and a weakly bound molecule's free gliding are left out, so the spread isn't the whole error. These are single steps on an ideal face, and not rates of growth.", "celsius": [150, 250, 350, 450], "gas_pressure_Pa": 10, "log10_collisions_with_a_site_per_second": [4.2, 4.1, 4.1, 4.0], "the_whole_molecule": {"vibrations": "calculated", "entropy_of_adsorption_J_per_mol_K_at_250_C_and_1_bar": -190, "desorption": {"log10_prefactor_per_second_at_250_C": 17.8, "arrhenius_activation_energy_eV_at_250_C": {"r²SCAN+rVV10": 1.2, "rev-vdW-DF2": 0.88, "optB88-vdW": 1.08}, "log10_rate_constant_per_second": {"r²SCAN+rVV10": [3.5, 6.3, 8.1, 9.4], "rev-vdW-DF2": [7.3, 9.4, 10.7, 11.6], "optB88-vdW": [4.9, 7.4, 9.0, 10.2], "spread": [3.8, 3.1, 2.6, 2.2]}}, "log10_share_of_sites_taken_if_it_did_not_react": {"r²SCAN+rVV10": [-0.1, -2.2, -4.0, -5.4], "rev-vdW-DF2": [-3.2, -5.2, -6.6, -7.6], "optB88-vdW": [-0.8, -3.3, -5.0, -6.2], "spread": [3.1, 3.0, 2.6, 2.2]}}, "reactions": [{"equation": "Ru(cymene)(chd) → C₁₆H₂₁Ru* + H*, by C–H scission", "note": "By r²SCAN+rVV10 at 150 °C its H could return within a second, so its rate holds only if that H is carried off.", "vibrations": "calculated and estimated", "over_its_transition_state_from_the_bound_molecule": {"log10_prefactor_per_second_at_250_C": 13.3, "arrhenius_activation_energy_eV_at_250_C": {"r²SCAN+rVV10": 0.81, "rev-vdW-DF2": 1.08, "optB88-vdW": 1.1}, "log10_rate_constant_per_second": {"r²SCAN+rVV10": [3.6, 5.5, 6.7, 7.7], "rev-vdW-DF2": [0.5, 2.9, 4.6, 5.8], "optB88-vdW": [0.2, 2.7, 4.4, 5.6], "spread": [3.4, 2.8, 2.3]}}, "log10_reverse_rate_constant_per_second": {"r²SCAN+rVV10": [2.5, 4.7, 6.2, 7.3], "rev-vdW-DF2": [2.4, 4.6, 6.1, 7.2], "optB88-vdW": [3.1, 5.2, 6.6, 7.7], "spread": [0.7, 0.6, 0.5, 0.5]}, "log10_chance_that_a_colliding_molecule_reacts_before_it_leaves": {"r²SCAN+rVV10": [-0.2, -0.9, -1.4, -1.8], "rev-vdW-DF2": [-6.9, -6.4, -6.1, -5.8], "optB88-vdW": [-4.7, -4.7, -4.7, -4.6], "spread": [6.7, 5.5, 4.7, 4.0]}, "log10_rate_per_site_per_second_if_it_were_the_only_reaction": {"r²SCAN+rVV10": [3.5, 3.2, 2.7, 2.3], "rev-vdW-DF2": [-2.7, -2.3, -2.0, -1.8], "optB88-vdW": [-0.6, -0.6, -0.6, -0.5], "spread": [6.2, 5.5, 4.7, 4.1]}}, {"equation": "Ru(cymene)(chd) → Ru(chd)* + cymene*", "note": "By r²SCAN+rVV10 at 250 °C its product mostly falls back, so its rate rests on the assumed further step, and would be higher if that is quicker, as when its parts move apart on the metal or one of them desorbs.", "vibrations": "calculated", "over_its_transition_state_from_the_bound_molecule": {"log10_prefactor_per_second_at_250_C": 12.6, "arrhenius_activation_energy_eV_at_250_C": {"r²SCAN+rVV10": 0.69, "rev-vdW-DF2": 0.77, "optB88-vdW": 0.68}, "log10_rate_constant_per_second": {"r²SCAN+rVV10": [4.4, 6.0, 7.0, 7.8], "rev-vdW-DF2": [3.4, 5.1, 6.3, 7.2], "optB88-vdW": [4.4, 6.0, 7.1, 7.8], "spread": [1.0, 0.9, 0.8, 0.6]}}, "log10_reverse_rate_constant_per_second": {"r²SCAN+rVV10": [-0.3, 3.4, 4.5], "rev-vdW-DF2": [1.1, 3.0, 4.4, 5.3], "optB88-vdW": [-0.1, 3.6, 4.6]}, "log10_rate_of_first_reaching_its_product_per_site_per_second": {"r²SCAN+rVV10": [3.9, 3.6, 3.0, 2.4], "rev-vdW-DF2": [0.2, -0.1, -0.3], "optB88-vdW": [3.5, 2.7, 1.7]}, "log10_rate_per_site_per_second_if_it_were_the_only_reaction": {"rev-vdW-DF2": [-0.9, -3.1, -4.7, -5.7], "optB88-vdW": [3.3, 0.7, -1.5, -3.0]}}]}, "notes_on_the_results": {"doubts": ["The lowest pose, at -1.26 eV in r²SCAN+rVV10, has one of the molecule's own bonds open. It isn't taken as the bound molecule, as a reaction's path opens such a bond on its way. That can be easy, and a molecule that settles in that pose is held more firmly, and may face higher barriers, than is given."]}, "run_times": ["placing of the adsorbate's starts, by geometry alone: 10 s on 4 vCPUs (Intel Xeon).", "relaxations with a learned potential, and not DFT, 2 runs (147 atoms): 1 to 40 s each on one shared H100.", "anneals by molecular dynamics, and relaxations with a learned potential, and not DFT, 4 runs (147 atoms): 20 to 108 s each on one shared H100.", "search for poses with the learned potential PET-MAD-S 1.6.0 and D3 (147 atoms): 1,518 s on 16 vCPUs (Intel Xeon).", "r²SCAN+rVV10 relaxation, with the learned potential PET-MAD choosing the steps, 12 runs (108 to 147 atoms): 86 to 1,251 s each on 32 vCPUs (AMD EPYC, Intel Xeon).", "r²SCAN+rVV10 single point, with a search for lower electronic states, 19 runs (108 to 147 atoms): 900 to 3,634 s each on 32 vCPUs (AMD EPYC, Intel Xeon).", "r²SCAN+rVV10 relaxation of a molecule in the DFT code, with the learned potential PET-MAD choosing the steps (39 atoms): 65 s on 16 vCPUs (AMD EPYC).", "r²SCAN+rVV10 single point of a molecule in the DFT code, with a search for lower electronic states (39 atoms): 84 s on 16 vCPUs (AMD EPYC).", "search for the step's paths with the learned potential PET-MAD and D3(BJ), 3 runs (147 atoms): 6,947 to 14,703 s each on 16 vCPUs (AMD EPYC).", "r²SCAN+rVV10 search for saddles and their ends in the DFT code, with the learned potential PET-MAD choosing the steps, 5 runs (147 atoms): 3,392 to 54,184 s each on 32 vCPUs (AMD EPYC, Intel Xeon).", "rev-vdW-DF2 single point of a molecule in the DFT code, with a search for lower electronic states (39 atoms): 52 s on 16 vCPUs (AMD EPYC).", "optB88-vdW single point of a molecule in the DFT code, with a search for lower electronic states (39 atoms): 57 s on 16 vCPUs (Intel Xeon).", "RPBE single point of a molecule in the DFT code, with a search for lower electronic states (39 atoms): 25 s on 16 vCPUs (AMD EPYC).", "rev-vdW-DF2 single point, with a search for lower electronic states, 3 runs (108 to 147 atoms): 496 to 1,475 s each on 32 vCPUs (AMD EPYC, Intel Xeon).", "optB88-vdW single point, with a search for lower electronic states, 3 runs (108 to 147 atoms): 273 to 675 s each on 32 vCPUs (AMD EPYC, Intel Xeon).", "RPBE single point, with a search for lower electronic states, 3 runs (108 to 147 atoms): 651 to 794 s each on 32 vCPUs (AMD EPYC, Intel Xeon).", "rev-vdW-DF2 single points on 3 structures in the DFT code, with a search for lower electronic states (147 atoms): 1,357 s on 32 vCPUs (AMD EPYC).", "optB88-vdW single points on 3 structures in the DFT code, with a search for lower electronic states (147 atoms): 1,402 s on 32 vCPUs (AMD EPYC).", "RPBE single points on 3 structures in the DFT code, with a search for lower electronic states (147 atoms): 1,474 s on 32 vCPUs (AMD EPYC).", "r²SCAN+rVV10 search for saddles and their ends in the DFT code, with the learned potential PET-MAD choosing the steps, 2 runs (147 atoms): 971 to 1,108 s each on one H200.", "rev-vdW-DF2 single points on 4 structures in the DFT code, with a search for lower electronic states (147 atoms): 2,955 s on 32 vCPUs (AMD EPYC).", "optB88-vdW single points on 4 structures in the DFT code, with a search for lower electronic states (147 atoms): 2,818 s on 32 vCPUs (AMD EPYC).", "RPBE single points on 4 structures in the DFT code, with a search for lower electronic states (147 atoms): 2,428 s on 32 vCPUs (AMD EPYC).", "r²SCAN+rVV10 search for saddles and their ends in the DFT code, with the learned potential PET-MAD choosing the steps, 3 runs (147 atoms): 24,020 to 31,345 s each on 60 vCPUs (AMD EPYC).", "r²SCAN+rVV10 single point, with a search for lower electronic states, 5 runs (147 atoms): 587 to 967 s each on 60 vCPUs (AMD EPYC).", "rev-vdW-DF2 single points on 4 structures in the DFT code, with a search for lower electronic states (147 atoms): 2,052 s on 60 vCPUs (AMD EPYC).", "optB88-vdW single points on 4 structures in the DFT code, with a search for lower electronic states (147 atoms): 2,500 s on 60 vCPUs (AMD EPYC).", "RPBE single points on 4 structures in the DFT code, with a search for lower electronic states (147 atoms): 2,309 s on 60 vCPUs (AMD EPYC).", "r²SCAN+rVV10 force constants by finite differences in the DFT code, 15 runs (147 atoms): 4,027 to 11,273 s each on 32 vCPUs (AMD EPYC, Intel Xeon).", "r²SCAN+rVV10 force constants by finite differences in the DFT code (39 atoms): 1,581 s on 16 vCPUs (AMD EPYC).", "rev-vdW-DF2 single point, with a search for lower electronic states (147 atoms): 444 s on 60 vCPUs (AMD EPYC).", "optB88-vdW single point, with a search for lower electronic states (147 atoms): 557 s on 60 vCPUs (AMD EPYC).", "RPBE single point, with a search for lower electronic states (147 atoms): 437 s on 60 vCPUs (AMD EPYC)."]}